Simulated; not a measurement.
{"material": "amorphous SiO₂/largely crystalline HfO₂ with an oxide layer of Eu, at 3.6×10¹⁴ cations/cm²", "family": "thinner and thicker dipole layers between amorphous silica and largely crystalline hafnia", "design": {"dopant": "Eu", "codopant": null, "share": 50, "cations": 4}, "added_cations_1e14_per_cm2": {"Eu": 3.63}, "method": "Learned potentials made this structure. NEP89 quenched the two films, and PET-MAD relaxed them, and then, with every mass set to 25 u, melted the middle of the stack at 5000 K, held it at 3200 K for 4.5 ps, cooled it to 1400 K in 9 ps and then to 100 K, and relaxed it. r²SCAN in VASP at 420 eV (PAW, Γ point, dipole correction) then relaxed it for up to 12 steps, towards 0.12 eV/Å. Atoms tagged 0 stayed where the potentials put them, and those tagged 2 moved as one body. A threshold shift is the vacuum step of a blank, which is the same stack with a layer of HfO₂, less this stack's. The learned potential is poor for open 4f shells, so it melted Y in place of Eu, and only the DFT relaxation tells the two apart. There Eu is trivalent, with its 4f electrons held in the core, so their levels are left out of the gap. Our DFT code has no PAW file of Eu, Gd or Yb with 4f in the core, so VASP calculated these cells. The undoped ones are our DFT code's. The blank's layer has as many cations as this one. What HSE06 adds to the blank is taken from a blank with eight. No cell was tested for whether bonds still join the silica to the hafnia.", "check_against_measurements": "At this dose the method failed its check. With La, Al and Y, mean shifts from the blank were 0.165 V off, where predicting no shift gives 0.166, though the three came out in the measured order. From the stack with no layer, which wasn't the check's zero, they were 0.05 V off. The measured values were interpolated or scaled from other doses, and the other elements and quantities are unchecked at this one. No measured shift was compared for Eu.", "limits": "There is no silicon channel, gate metal or fixed charge, and the layer was put at the interface by hand. The potentials have no explicit long-range electrostatics. PET-MAD's energies favour large dipoles more than r²SCAN's do, so it probably exaggerates differences between layers. The slab's free faces can set its gap. The melt's height is fixed by an assumed volume for each oxide, which the added thickness mostly repeats.", "note": "This is one small glass. Its step scatters from glass to glass by 0.6 to 1.2 V, depending on the layer, so only the mean of many is a prediction. A state's shares are of its weight inside VASP's PAW spheres, and another division would give other shares.", "zero_of_the_shifts": "The blank only adds HfO₂ to HfO₂, which should shift nothing, yet its vacuum step lies 0.21 ± 0.05 V from that of the stack with no layer, for an unknown cause. So the zero of these shifts is unsure by about that much, and those from the blank were mostly more negative than the measured ones.", "threshold_shift_of_all_cells_V": {"mean": -0.26, "standard_error": 0.078, "cells": 127, "mean_from_the_stack_with_no_layer": -0.049}, "r2SCAN": {"vacuum_step_hafnia_less_silica_eV": -1.017, "slab_gap_eV": 4.594, "highest_filled_state_shares": {"Si": 0.0, "O": 0.95, "Hf": 0.05, "Eu": 0.0}, "lowest_empty_state_shares": {"Si": 0.0, "O": 0.15, "Hf": 0.85, "Eu": 0.0}, "threshold_shift_V": -0.164, "largest_force_left_eV_per_angstrom": 0.09, "dopants": {"Eu": {"effective_coordination_number": 4.73, "oxygen_bond_angstrom": 2.27, "share_of_its_oxygens_on_Si": 0.67, "share_of_its_oxygens_on_Hf": 0.61}}, "Si_O_Si_bridges": 38, "oxygens_on_one_Si": 20, "O_O_bonds": 0}, "structure_from_the_learned_potentials": {"cell_angstrom": [10.5, 10.5, 28.0], "elements": "Si Si O O O Si O Si Si O O Si O O Si O O O O O O Si O O Si Si Si Si O O O Si O O O O Si O Si O O O O O Si O O O Si O O Si O Si O O Si O O O Si O Si O O O O O Si O Si O O O O Hf O Hf O Hf O O Hf O Hf Hf O O Hf O O O Hf O Hf O Hf O O O Hf O Hf O Hf Hf O Hf O O O O O O O O O O O O Hf O O O O Hf Hf O O Hf O O O Hf Hf Hf O Hf O O Hf O O O Eu Eu O Eu O O O O O Eu", "tags": "0110110001000111101101101011110110011101111111001001001110100000110001002121111122221222211212122111112211122121112121212212121212222122211122111111111111", "positions_angstrom": [[5.265, 9.789, 6.249], [7.547, 5.755, 9.289], [3.92, 4.484, 17.139], [4.364, 3.748, 6.653], [8.525, 5.107, 10.402], [10.225, 6.287, 12.608], [2.082, 4.79, 7.304], [4.171, 7.804, 8.262], [0.012, 1.104, 6.976], [2.782, 9.561, 11.847], [4.382, 6.175, 7.981], [0.307, 8.926, 5.984], [2.952, 1.602, 7.458], [0.196, 2.796, 13.497], [8.113, 7.955, 10.947], [4.6, 2.131, 15.484], [3.903, 3.514, 13.268], [5.263, 8.869, 7.626], [9.957, 2.943, 10.964], [6.072, 0.316, 16.665], [6.665, 4.502, 8.774], [3.768, 9.77, 10.55], [1.791, 2.925, 9.208], [0.81, 10.486, 6.087], [10.397, 1.962, 12.172], [8.231, 9.89, 6.221], [1.855, 7.18, 14.257], [9.114, 9.682, 16.565], [4.748, 5.912, 12.353], [9.261, 0.77, 12.41], [0.596, 0.721, 8.474], [3.432, 2.459, 14.382], [6.463, 4.107, 13.253], [3.448, 6.298, 5.613], [4.139, 8.991, 5.322], [7.708, 9.231, 11.841], [2.058, 0.228, 12.72], [7.207, 2.302, 10.404], [2.056, 1.378, 8.792], [0.904, 10.084, 13.635], [9.24, 8.29, 9.823], [3.261, 7.881, 14.037], [6.959, 7.025, 10.257], [5.188, 10.136, 11.182], [9.98, 4.425, 10.365], [1.268, 1.217, 11.685], [1.498, 8.148, 5.193], [10.365, 4.466, 8.78], [6.089, 1.358, 15.412], [6.758, 9.815, 5.562], [2.825, 8.132, 7.404], [6.111, 3.229, 9.724], [8.307, 6.558, 8.073], [2.994, 7.885, 5.796], [3.91, 8.301, 9.79], [3.003, 0.396, 9.666], [5.077, 4.349, 12.448], [8.932, 0.849, 6.612], [8.966, 7.285, 12.187], [9.318, 9.075, 5.295], [3.603, 5.219, 6.874], [0.397, 2.699, 6.865], [4.455, 2.186, 7.26], [5.073, 0.924, 6.423], [5.124, 3.763, 10.911], [0.317, 5.44, 11.362], [5.297, 2.321, 8.659], [10.45, 8.149, 7.402], [1.056, 3.74, 7.974], [7.184, 4.832, 17.11], [9.045, 8.014, 8.232], [8.076, 9.159, 7.654], [2.083, 5.674, 22.747], [1.206, 7.602, 15.664], [9.079, 5.674, 22.744], [0.329, 5.667, 18.635], [9.235, 3.829, 15.725], [3.926, 5.948, 18.561], [9.014, 9.387, 14.97], [7.291, 0.196, 18.538], [9.072, 2.865, 22.803], [2.078, 0.424, 22.753], [0.33, 1.716, 22.381], [0.334, 0.462, 20.798], [2.264, 3.185, 17.527], [9.085, 9.553, 21.284], [9.084, 0.426, 22.755], [0.329, 3.189, 20.995], [3.831, 6.964, 22.38], [8.931, 0.791, 17.029], [5.792, 7.042, 18.453], [5.58, 8.114, 22.807], [8.758, 2.985, 17.436], [5.576, 0.424, 22.74], [2.094, 8.368, 17.25], [7.338, 0.457, 20.797], [2.082, 4.302, 21.276], [2.016, 9.707, 19.137], [2.144, 4.393, 19.169], [7.124, 2.21, 18.457], [5.604, 3.363, 17.511], [6.924, 2.689, 15.916], [9.076, 4.3, 21.278], [7.317, 5.71, 20.797], [0.523, 4.206, 14.852], [3.73, 0.315, 18.572], [0.137, 9.46, 17.164], [5.574, 4.304, 21.28], [2.083, 2.866, 22.804], [9.256, 6.822, 18.327], [2.081, 8.116, 22.806], [1.902, 6.946, 18.688], [4.174, 2.23, 18.328], [5.542, 9.86, 19.113], [7.335, 8.435, 20.995], [0.038, 2.449, 18.214], [5.576, 5.672, 22.758], [9.078, 10.052, 19.272], [3.819, 0.455, 20.792], [6.39, 0.728, 13.992], [5.581, 9.546, 21.276], [5.573, 2.864, 22.804], [1.726, 5.584, 14.033], [3.832, 8.431, 20.987], [9.022, 4.39, 19.073], [3.826, 1.715, 22.373], [9.652, 9.365, 13.179], [3.828, 3.178, 20.979], [5.59, 4.57, 19.163], [7.33, 6.964, 22.382], [0.334, 8.435, 20.985], [0.335, 5.712, 20.792], [7.323, 3.184, 20.985], [0.309, 0.488, 18.616], [0.334, 6.968, 22.375], [2.082, 9.552, 21.278], [3.835, 5.708, 20.796], [7.487, 5.996, 18.721], [7.803, 8.999, 17.247], [3.72, 7.153, 16.988], [7.326, 1.718, 22.376], [9.086, 8.114, 22.807], [2.043, 1.194, 17.684], [0.898, 4.693, 16.913], [5.586, 8.375, 16.649], [7.502, 5.048, 14.819], [3.089, 1.056, 13.641], [6.891, 0.831, 11.885], [9.566, 5.446, 13.81], [3.65, 9.634, 16.973], [6.293, 7.184, 14.826], [0.63, 7.591, 13.096], [2.219, 3.002, 15.355], [5.11, 7.773, 13.077]]}, "structure_after_r2SCAN": {"cell_angstrom": [10.5, 10.5, 28.0], "elements": "Si Si O O O Si O Si Si O O Si O O Si O O O O O O Si O O Si Si Si Si O O O Si O O O O Si O Si O O O O O Si O O O Si O O Si O Si O O Si O O O Si O Si O O O O O Si O Si O O O O Hf O Hf O Hf O O Hf O Hf Hf O O Hf O O O Hf O Hf O Hf O O O Hf O Hf O Hf Hf O Hf O O O O O O O O O O O O Hf O O O O Hf Hf O O Hf O O O Hf Hf Hf O Hf O O Hf O O O Eu Eu O Eu O O O O O Eu", "tags": "0110110001000111101101101011110110011101111111001001001110100000110001002121111122221222211212122111112211122121112121212212121212222122211122111111111111", "positions_angstrom": [[5.265, 9.789, 6.249], [7.563, 5.738, 9.289], [3.91, 4.32, 17.098], [4.364, 3.748, 6.653], [8.538, 5.08, 10.402], [10.288, 6.226, 12.594], [2.082, 4.79, 7.304], [4.171, 7.804, 8.262], [0.012, 1.104, 6.976], [2.851, 9.524, 11.835], [4.382, 6.175, 7.981], [0.307, 8.926, 5.984], [2.952, 1.602, 7.458], [0.207, 2.724, 13.477], [8.142, 7.921, 10.954], [4.626, 2.058, 15.454], [3.901, 3.444, 13.252], [5.263, 8.869, 7.626], [9.982, 2.895, 10.954], [6.007, 0.191, 16.667], [6.665, 4.502, 8.774], [3.798, 9.768, 10.519], [1.798, 2.925, 9.206], [0.81, 10.486, 6.087], [10.432, 1.895, 12.145], [8.231, 9.89, 6.221], [1.905, 7.087, 14.218], [9.099, 9.538, 16.51], [4.946, 5.759, 12.341], [9.314, 0.687, 12.376], [0.596, 0.721, 8.474], [3.443, 2.381, 14.365], [6.51, 3.757, 13.189], [3.448, 6.298, 5.613], [4.139, 8.991, 5.322], [7.709, 9.166, 11.869], [2.089, 0.162, 12.707], [7.33, 2.286, 10.277], [2.056, 1.378, 8.792], [0.931, 10.009, 13.605], [9.247, 8.29, 9.821], [3.326, 7.76, 13.993], [6.979, 6.998, 10.269], [5.234, 10.155, 11.088], [9.99, 4.38, 10.362], [1.313, 1.163, 11.667], [1.498, 8.148, 5.193], [10.365, 4.466, 8.78], [6.076, 1.197, 15.388], [6.758, 9.815, 5.562], [2.825, 8.132, 7.404], [6.17, 3.188, 9.687], [8.307, 6.558, 8.073], [2.994, 7.885, 5.796], [3.922, 8.28, 9.789], [2.998, 0.37, 9.641], [5.134, 4.174, 12.426], [8.932, 0.849, 6.612], [9.036, 7.244, 12.16], [9.318, 9.075, 5.295], [3.603, 5.219, 6.874], [0.397, 2.699, 6.865], [4.455, 2.186, 7.26], [5.073, 0.924, 6.423], [5.152, 3.589, 10.899], [0.355, 5.382, 11.339], [5.297, 2.321, 8.659], [10.45, 8.149, 7.402], [1.056, 3.74, 7.974], [7.145, 4.644, 17.046], [9.045, 8.014, 8.232], [8.076, 9.159, 7.654], [2.048, 5.497, 22.67], [1.222, 7.503, 15.608], [9.044, 5.497, 22.666], [0.286, 5.492, 18.579], [9.248, 3.72, 15.684], [3.898, 5.769, 18.506], [9.04, 9.258, 14.908], [7.264, 0.042, 18.487], [9.037, 2.688, 22.726], [2.043, 0.247, 22.676], [0.295, 1.539, 22.304], [0.299, 0.285, 20.72], [2.254, 3.033, 17.477], [9.051, 9.376, 21.206], [9.049, 0.248, 22.677], [0.294, 3.012, 20.917], [3.796, 6.787, 22.302], [8.891, 0.64, 16.958], [5.766, 6.832, 18.38], [5.546, 7.937, 22.729], [8.729, 2.812, 17.348], [5.542, 0.247, 22.662], [2.056, 8.211, 17.239], [7.304, 0.28, 20.72], [2.047, 4.125, 21.198], [1.989, 9.538, 19.073], [2.106, 4.206, 19.111], [7.117, 2.049, 18.405], [5.593, 3.176, 17.462], [6.964, 2.49, 15.877], [9.041, 4.122, 21.2], [7.282, 5.533, 20.72], [0.528, 4.123, 14.831], [3.71, 0.157, 18.519], [0.122, 9.326, 17.117], [5.539, 4.127, 21.202], [2.048, 2.689, 22.726], [9.21, 6.626, 18.257], [2.046, 7.939, 22.728], [1.842, 6.762, 18.638], [4.163, 2.061, 18.262], [5.517, 9.689, 19.051], [7.3, 8.258, 20.917], [0.006, 2.281, 18.109], [5.541, 5.495, 22.68], [9.054, 9.909, 19.204], [3.784, 0.278, 20.714], [6.333, 0.508, 13.99], [5.547, 9.368, 21.199], [5.539, 2.687, 22.726], [1.735, 5.49, 13.991], [3.797, 8.254, 20.909], [8.99, 4.21, 19.007], [3.791, 1.538, 22.296], [9.697, 9.281, 13.139], [3.793, 3.001, 20.901], [5.57, 4.382, 19.103], [7.295, 6.786, 22.304], [0.299, 8.258, 20.907], [0.3, 5.534, 20.715], [7.289, 3.007, 20.907], [0.286, 0.34, 18.564], [0.299, 6.791, 22.298], [2.048, 9.375, 21.2], [3.8, 5.53, 20.718], [7.451, 5.792, 18.66], [7.785, 8.856, 17.183], [3.665, 6.992, 16.972], [7.292, 1.541, 22.298], [9.051, 7.937, 22.729], [2.03, 1.057, 17.694], [0.902, 4.553, 16.867], [5.541, 8.236, 16.574], [7.49, 4.932, 14.741], [3.124, 0.978, 13.629], [6.931, 0.86, 11.871], [9.606, 5.387, 13.786], [3.58, 9.487, 16.924], [6.33, 7.053, 14.739], [0.697, 7.532, 13.054], [2.216, 2.896, 15.324], [5.198, 7.734, 12.956]]}, "run_times": ["melt and quench of 2 cells with the learned potential PET-MAD, 64 runs (154 atoms): 1,886 to 5,614 s each on 4 vCPUs (AMD EPYC, Intel Xeon).", "r²SCAN relaxation in VASP, 127 runs (154 atoms): 874 to 3,984 s each on 16 vCPUs (AMD EPYC, Intel Xeon).", "HSE06 single point in VASP, 4 runs (154 atoms): 1,485 to 1,872 s each on 16 vCPUs (AMD EPYC, Intel Xeon)."]}